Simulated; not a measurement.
{"formula": "Ba2BiFeS5", "space_group": "Pnma", "property": "the elastic constants, and the bulk, shear and Young's moduli, in a hybrid", "method": {"name": "small strains in a hybrid, starting from the crystal as relaxed in B3LYP", "program": "dft", "run_in": "B3LYP", "as_run": ["The DFT code strained the relaxed crystal in B3LYP. Its stresses aren't corrected for its coarse k-mesh, since we make no such correction for a magnetic insulator."], "in_general": "The crystal is strained slightly along each independent direction, in the hybrid that relaxed it and its own magnetic order. Each cell's atoms are relaxed on a coarse k-mesh, and r²SCAN's change of stress on a fine one corrects for that, except in a magnetic or correlated insulator, or where a strain nearly closes r²SCAN's gap. The moduli are Hill's means at 0 K. The DFT code relaxes the crystal and each strained cell's atoms, and gives the stresses. Our own scripts combine them and fit the constants."}, "notes": ["The DFT code strained the relaxed crystal in B3LYP. Its stresses aren't corrected for its coarse k-mesh, since we make no such correction for a magnetic insulator."], "values": {"bulk_modulus_in_GPa": 27, "shear_modulus_in_GPa": 16, "Young's_modulus_in_GPa": 41}, "structure": {"cell": {"a": 12.476, "b": 9.02, "c": 9.318}, "sites": [["Ba", "8d", 0.1755, 0.0061, 0.1214], ["Bi", "4c", 0.4801, 0.25, 0.9778], ["Fe", "4c", 0.4029, 0.25, 0.3231], ["S", "4c", 0.0038, 0.25, 0.9808], ["S", "4c", 0.2279, 0.25, 0.3812], ["S", "4c", 0.2901, 0.25, 0.8755], ["S", "8d", 0.0586, 0.5475, 0.6792]], "relaxed_in": "B3LYP", "starting_structure": "a measured one from the Crystallography Open Database"}, "notes_on_the_results": {"notes": ["Elastic constants in GPa (atoms relaxed under strains of about 1%, x along a and y in the plane of a and b, averaged over magnetic domains): C₁₁ = 58.3, C₁₂ = 14.0, C₁₃ = 13.3, C₂₂ = 55.4, C₂₃ = 21.0, C₃₃ = 39.1, C₄₄ = 21.8, C₅₅ = 14.2, C₆₆ = 13.5.", "A polycrystal, by Hill's mean: bulk modulus 27.4 GPa, shear modulus 16.3 GPa, Young's modulus 40.9 GPa, Poisson's ratio 0.25."]}, "run_times": {"this_calculation": ["B3LYP relaxation in a fixed cell for the elastic constants, 9 runs (72 atoms, 2 k-points, spin-polarised): from 97 s (3 steps) to 9.0 min (5 steps) on 32 vCPUs, summing to 39 min."]}}